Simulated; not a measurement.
{"formula": "K3Sb", "space_group": "Fm-3m", "property": "point defect", "of": {"defect": "Ba on K's site", "site": ["K", "8c", 0.25, 0.25, 0.25]}, "method": {"name": "r²SCAN+rVV10 supercell at one k-point, searched from several starting structures in PBEsol, corrected for its size, and set against HSE06's band edges", "program": "VASP 6.6.1, with our DFT code for the band edges and the permittivity, and pydefect 0.10.1 for the correction"}, "notes": ["The band edges are HSE06's, by our DFT code, 1.5 eV apart. Aligned by the mean electrostatic potential, HSE06's valence-band top lies 0.19 eV below r²SCAN+rVV10's, and its conduction-band bottom 0.11 eV below r²SCAN+rVV10's, whose gap is 1.39 eV with the supercell's settings. These values leave out spin–orbit coupling, which narrows the ground state's gap by 0.13 eV. Unless it is said below, a deep level stays put while those edges move, so its depth changes by that edge's shift.", "Only the nearest neighbours are listed, so longer bonds may be left out.", "The remaining notes are on the crystal's structure and ground state.", "The gap in r²SCAN+rVV10 is typically 20 to 30% too narrow, by our tests.", "With spin–orbit coupling a gap in r²SCAN+rVV10 is usually too narrow, so it needn't be nearer the real one than the gap without."], "caution": "Some of these results are doubtful; see the notes after them.", "values": {"stable_charges": null, "transition_levels": null, "formation_energy_with_fermi_level_at_valence_band_top_eV": null, "formation_energy_with_fermi_level_in_mid_gap_eV": null}, "structure": {"cell": {"a": 8.382}, "sites": [["K", "4a", 0, 0, 0], ["K", "8c", 0.25, 0.25, 0.25], ["Sb", "4b", 0.5, 0.5, 0.5]], "relaxed_in": "r²SCAN+rVV10", "starting_structure": "a measured one from the Crystallography Open Database"}, "ground_state": {"method": "r²SCAN+rVV10", "program": "our DFT code", "energy_above_hull_meV_per_atom": 0, "magnetic_order": "none"}, "notes_on_the_results": {"notes": ["Charges from +1 to −1 were calculated, in a supercell of 48 atoms whose images lie 11.9 Å apart. There, at one mean-value k-point, away from Γ, VASP relaxed twelve defect structures with PBEsol, and then, with r²SCAN+rVV10, the best at each charge that the defect held. A relaxation stops, often at its first step in the second functional, once it is predicted to gain under 4 meV more in the first or 8 meV in the second, and that gain is counted. One that runs out of steps may have up to 50 meV left. The size correction (after Kumagai and Oba) uses a static permittivity of 14.3. Of two sites it is on the one that is lowest at a charge of +1, by 0.43 eV in PBEsol. Its other charges were started only there, and on another site its levels may differ.", "The defect's levels aren't settled, since at a charge of −1 the whole cell rearranged. Started from the same rearrangement, the perfect supercell gains nothing that matters in PBEsol, so the rearrangement is the defect's own, and reaches too far for this cell.", "The study goes on without counting those runs of the defect, so none of the numbers below is settled. That leaves no calculated state at a charge of −1, though one there may be stable. It may lie far lower, so any formation energy below may be far too high, and any charge beyond those that were calculated is a guess. As the Fermi level rises through the gap, the defect's charge goes from +1 to 0. (+1/0) is shallow: no deeper state of its electron was found, and a hydrogen-like model with a calculated band mass of 0.18 free-electron masses binds it by roughly 0.012 eV.", "At a charge of +1, it has 4 Sb at 3.51 Å and 10 K at 3.82 to 4.31 Å, where K had 10 K at 3.63 to 4.19 Å and 4 Sb at 3.63 Å.", "Formation energy, not settled: −0.09 eV with the Fermi level in mid-gap (−0.82 eV at the valence-band top and 0.63 eV at the conduction-band bottom), under the conditions of growth that favour the defect most, with chemical potentials, counted from the elements at 0 K, of −0.89 eV for Ba and 0.00 eV for K, in equilibrium with elemental K and solid KBaSb from OQMD. Where the energy is below zero, the defect would form until it had moved the Fermi level.", "At a charge of −1 at least one starting structure didn't settle, or rearranged the whole cell, and is left out. At a charge of −1 the extra electrons spread widely from each of the search's usual starting structures that settled in PBEsol, whose conduction band lies too low. So four distorted starting structures were relaxed again at a k-point where that band lies 0.58 eV higher. None gave a settled structure with those electrons localised in the gap. A DX centre isn't ruled out.", "Another form of this crystal is 1 meV per atom lower, so this one may be unstable to a distortion that this supercell can't hold."], "on_the_method": {"known_error": "Twenty donors' levels were 0.15 eV from measured ones on average, but the seven deeper than 0.1 eV were 0.4 off and the worst 1.4; formation energies were 0.5 eV off for Schottky and Frenkel pairs, nearly all in halides, and a like calculation of neutral oxygen vacancies was 0.8 eV off."}}, "run_times": {"this_property": ["Our DFT code, r²SCAN single point, 2 runs (4 atoms): 6 s (4×4×4 k-mesh) and 6 s (7×7×7 k-mesh) on 4 vCPUs (AMD EPYC).", "Our DFT code, r²SCAN single point with band energies, 2 runs (4 atoms, 4×4×4 k-mesh): 5 s (bands at 2 k-points) and 7 s (bands at 32 k-points) on 4 vCPUs (AMD EPYC).", "Our DFT code, HSE06 single point (4 atoms, 5×5×5 k-mesh): 11 s on 16 vCPUs (AMD EPYC).", "Our DFT code, r²SCAN single point with band energies (4 atoms, 5×5×5 k-mesh, bands at 4 k-points): 5 s on 4 vCPUs (AMD EPYC).", "Our DFT code, r²SCAN DFPT Γ-point phonons, permittivity and Born charges with their ground state (4 atoms, 6×6×6 k-mesh, further k-points of its own for the field's response): 28 s on 4 vCPUs (AMD EPYC).", "pydefect, finite-size charge corrections, 10 runs: 2 to 4 s each on 4 vCPUs, summing to 24 s.", "Its runs, timed or not, include those on the perfect crystal, and any on an element, but not those behind its hull of competing phases."]}}